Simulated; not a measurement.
{"formula": "BP", "space_group": "F-43m", "property": "the elastic constants, and the bulk, shear and Young's moduli", "method": {"name": "small strains, starting from the crystal as relaxed in revPBE+D3", "program": "our DFT code", "run_in": "revPBE+D3", "as_run": ["Our DFT code strained the relaxed crystal, in revPBE+D3."], "in_general": "The cell is strained slightly along each independent direction, its atoms are relaxed, and the elastic constants are read from the stresses, in the ground state's own method and magnetic order. The moduli are Hill's means for a dense polycrystal at 0 K. They say how a perfect crystal gives at first, and nothing of when it yields or breaks. Our DFT code, VASP or ABINIT gives the forces and stresses, and our own scripts fit the constants to them. Outside our DFT code they also relax the atoms, and they correct VASP's stress for its cutoff."}, "notes": ["Our DFT code strained the relaxed crystal, in revPBE+D3."], "structure": {"cell": {"a": 4.485}, "sites": [["B", "4a", 0, 0, 0], ["P", "4c", 0.25, 0.25, 0.25]], "relaxed_in": "revPBE+D3", "starting_structure": "a measured one from the Crystallography Open Database"}, "values": {"bulk_modulus_in_GPa": 175, "shear_modulus_in_GPa": 173, "Young's_modulus_in_GPa": 390}, "notes_on_the_results": {"notes": ["Elastic constants in GPa (atoms relaxed under strains of about 1%): C₁₁ = 358, C₁₂ = 83.2, C₄₄ = 201.", "A polycrystal, by Hill's mean: bulk modulus 175 GPa, shear modulus 173 GPa, Young's modulus 390 GPa, Poisson's ratio 0.13."]}, "run_times": {"this_calculation": ["Our DFT code, revPBE+D3 relaxation in a fixed cell for the elastic constants, 2 runs (2 atoms, 9×9×9 k-mesh, 3 steps): 3 s each on 4 vCPUs (Intel Xeon)."]}}